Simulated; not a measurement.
{"formula": "Sr6TeSe2S3", "space_group": "C2/m", "property": "Seebeck coefficient against doping and temperature", "of": {"carriers": "electrons"}, "method": {"name": "Boltzmann equation at a constant relaxation time, on r²SCAN's bands with spin–orbit coupling and without rVV10", "program": "The DFT code and BoltzTraP2 26.3.1", "known_error": "In our only tests with gaps over 1 eV in r²SCAN, on three oxides and TiCoSb, whose gaps reach 2.2 eV, it fell short of all 14 measured coefficients, typically by a third. Our checks add no k-points between the lines that a note describes, so a value can occasionally be off by several times what they show, above all where many bands cross near an edge, as in a supercell."}, "notes": ["Each mass is that of one parabolic band with as many electrons and the same conductivity or Seebeck coefficient.", "The values without an axis are for grains of all orientations side by side. In so low a symmetry the axes are the conductivity's principal ones, which are found anew at each doping and temperature.", "While one sign of carrier conducts, the coefficient depends on how the relaxation time changes with energy, and not on its length. The second set of values has scattering in proportion to the density of states, which in doped crystals missed measurements by more, nearly always falling short, and sometimes had the wrong sign.", "The highest power factor is sought among the dopings of 10¹⁷ to 10²¹ per cm³ that give the coefficient the carriers' own sign, and leave the Fermi level within 0.5 eV of the gap.", "Doping only moves the Fermi level in the static crystal's bands, which is crude at 10²¹ per cm³. Phonon drag and polarons are left out, and whether the crystal can be so doped or so heated isn't calculated.", "The remaining notes are on the crystal's structure and ground state.", "The gap in r²SCAN+rVV10 is typically 20 to 30% too narrow, by our tests.", "With spin–orbit coupling a gap in r²SCAN+rVV10 is usually too narrow, so it needn't be nearer the real one than the gap without."], "values": {"net_doping_per_cm3": [1e+18, 1e+19, 1e+20, 1e+21], "seebeck_coefficient_microvolt_per_K": {"300 K": [-492, -296, -123, -27], "600 K": [-583, -385, -197, -58], "900 K": [-635, -437, -244, -86]}, "seebeck_coefficient_with_scattering_by_density_of_states_microvolt_per_K": {"300 K": [-446, -252, -89, -14], "600 K": [-536, -339, -155, -34], "900 K": [-588, -390, -200, -54]}, "seebeck_coefficient_by_axis_microvolt_per_K": {"best conducting": {"300 K": [-491, -296, -122, -30], "600 K": [-582, -385, -196, -61], "900 K": [-636, -438, -245, -89]}, "second": {"300 K": [-492, -296, -123, -31], "600 K": [-583, -385, -197, -61], "900 K": [-636, -438, -245, -87]}, "third": {"300 K": [-494, -297, -123, -18], "600 K": [-583, -386, -197, -52], "900 K": [-633, -435, -241, -82]}}, "conductivity_over_relaxation_time_1e18_per_ohm_m_s": {"300 K": [0.07, 0.7, 6.8, 60], "600 K": [0.068, 0.68, 6.7, 60], "900 K": [0.066, 0.66, 6.5, 60]}, "conductivity_over_relaxation_time_by_axis_1e18_per_ohm_m_s": {"best conducting": {"300 K": [0.071, 0.71, 7.0, 63], "600 K": [0.069, 0.69, 6.8, 62], "900 K": [0.067, 0.67, 6.7, 62]}, "second": {"300 K": [0.07, 0.7, 6.8, 62], "600 K": [0.068, 0.68, 6.7, 62], "900 K": [0.066, 0.66, 6.5, 61]}, "third": {"300 K": [0.068, 0.68, 6.7, 55], "600 K": [0.067, 0.67, 6.6, 56], "900 K": [0.065, 0.65, 6.4, 55]}}, "fermi_level_above_the_conduction_band_bottom_eV": {"300 K": [-0.08, -0.02, 0.07, 0.35], "600 K": [-0.22, -0.1, 0.04, 0.34], "900 K": [-0.38, -0.2, 0.0, 0.33]}, "conductivity_mass_in_electron_masses": {"300 K": [0.4, 0.4, 0.41, 0.47], "600 K": [0.41, 0.42, 0.42, 0.47], "900 K": [0.43, 0.43, 0.43, 0.47]}, "seebeck_mass_in_electron_masses": {"300 K": [0.99, 0.99, 1.0, 0.9], "600 K": [1.0, 1.0, 1.0, 0.99], "900 K": [1.0, 1.0, 1.0, 1.0]}, "highest_power_factor_over_relaxation_time_1e10_W_per_m_K2_s": {"300 K": 10, "600 K": 28, "900 K": 49}, "doping_at_that_power_factor_per_cm3": {"300 K": 9e+19, "600 K": 2e+20, "900 K": 4e+20}, "seebeck_coefficient_at_that_power_factor_microvolt_per_K": {"300 K": -128, "600 K": -138, "900 K": -145}, "gap_of_these_bands_eV": 2.18}, "structure": {"cell": {"a": 19.126, "b": 4.38, "c": 8.785, "beta": 103.4}, "sites": [["Sr", "4i", 0.1659, 0, 0.5874], ["Sr", "4i", 0.1728, 0, 0.0819], ["Sr", "4i", 0.4981, 0, 0.2666], ["Te", "2a", 0, 0, 0], ["Se", "4i", 0.3329, 0, 0.6651], ["S", "2c", 0, 0, 0.5], ["S", "4i", 0.3334, 0, 0.1686]], "relaxed_in": "r²SCAN+rVV10", "starting_structure": "a calculated one from the Alexandria database"}, "ground_state": {"method": "r²SCAN+rVV10", "program": "dft", "energy_above_hull_meV_per_atom": 27, "magnetic_order": "none"}, "notes_on_the_results": {"notes": ["The bands have a gap of 2.18 eV, against a gap of 2.30 eV without spin–orbit coupling.", "Within 0.3 eV of their bottom, the conduction bands have minima at the zone-boundary point k = (1, 0, 0) (one valley) and at the zone-boundary point k = (0.5, 0.5, 0) (2 valleys). Here k is in the reciprocal axes of the conventional cell. Valleys with a barrier of under 15 meV between them count as one. Where two bands cross, the interpolation can make the crossing look like a valley.", "The sums count the calculated bands' states within 1.2 eV of the band edges, with BoltzTraP2's limit on the Fermi function's argument (fd._FD_XMAX) set to 60. For the second set, our script finds the mean squared velocity at each energy in bins of 0.005 meV, on up to eight randomly shifted k-meshes.", "BoltzTraP2 interpolated the bands from 1,483 k-points that symmetry leaves distinct, and misses further points near the edges by about 1 meV. The crystal's lattice planes lie up to 9.3 Å apart, so each k-point near a band edge was put on a line of 16 across the zone, at right angles to those planes. As a check, the sums were repeated with lines of half as many, and with a Fourier series that is smoother from one line to the next, each time with other random shifts. That changes the given tables of Seebeck coefficients and conductivities by 3% or less, with a coefficient's size taken as at least 86 μV/K and at most 500."]}, "run_times": {"this_property": ["r²SCAN single point, 2 runs (12 atoms): 12 s (36 k-points) and 26 s (120 k-points) on 4 vCPUs (AMD EPYC).", "r²SCAN single point with band energies (12 atoms, 36 k-points, bands at 64 k-points): 11 s on 16 vCPUs (AMD EPYC).", "r²SCAN single point with band energies (12 atoms, 36 k-points, bands at 32 k-points): 22 s on 4 vCPUs (AMD EPYC).", "r²SCAN+SOC single point with band energies, 3 runs (12 atoms, 36 k-points): from 28 s (bands at 39 k-points) to 1.9 min (bands at 220 k-points) on 16 vCPUs (Intel Xeon), summing to 3.8 min.", "r²SCAN+SOC single point with band energies, 5 runs (12 atoms, 36 k-points, bands at 224 k-points): 2.2 to 4.4 min each on 16 vCPUs (Intel Xeon), summing to 16 min.", "BoltzTraP2, band interpolation and Boltzmann transport, 3 runs (12 atoms, 9 bands): from 16 s (748 irreducible k-points) to 28 s (1,483 irreducible k-points) on 4 vCPUs (AMD EPYC), summing to 68 s.", "BoltzTraP2, band interpolation and search for valleys (12 atoms, 9 bands, 369 irreducible k-points): 3 s on 4 vCPUs (Intel Xeon).", "Together these used 5.5 vCPU-hours."]}}